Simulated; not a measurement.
{"film": "W", "face": "W(110)", "precursor": "WCl6", "co_reactants": ["N2H4"], "about": "A calculated cycle of thermal atomic layer deposition (ALD), in growth on one face of the film itself, so it says nothing of nucleation on another material. Its values are calculated, and use a measurement only where they say so. The precursor and the process may never have been tried, and volatility wasn't calculated. * marks an adsorbed species, (g) a gas and (s) a solid. Formulas show which atoms are joined, and no multiple bonds.", "caveat": "In rev-vdW-DF2's tests of this slab with Cl, CO and an adatom, a finer k-mesh than the energies' moved an energy of adsorption by up to 0.04 eV (2.1%), a wider cell (where the site was the same) by 0.010 eV (0.5%), and more held layers by 0.02 eV (0.8%), where the percentages are of those energies' mean size.", "series": ["Thermal ALD on W(110) with N2H4, in which the metal's precursor changes", "Thermal ALD on W(110) from WCl6, in which the co-reactant changes", "Thermal ALD from WCl6 and N2H4, in which the film or its face changes"], "conditions": "WCl6 at 10 Pa for 2 s, then N2H4 at 100 Pa for 10 s, each followed by 5 s in vacuum.", "method": {"slab": "The slab was cut from the crystal at rev-vdW-DF2's lattice (a = 3.172 Å), and is 6.7 Å thick, with its lowest 50% of atoms held.", "dft": "Plane-wave PAW DFT in our DFT code. Each adsorbed fragment and each step was calculated alone on a slab about 11 to 14 Å wide. Learned potentials proposed poses and paths, and rev-vdW-DF2 gave the structures and the adsorbates' harmonic vibrations. r²SCAN+rVV10, optB88-vdW and RPBE are single points on those. optB88-vdW is close kin to rev-vdW-DF2, so their agreement shows little. RPBE has no dispersion, and can leave a molecule unbound on those structures, which acts as a false barrier to its landing, so its kinetics means little for bulky precursors.", "network": "The steps were listed by rule: the loss of each ligand, the scissions of small fragments, chosen transfers of H and of ligands, and the ways to volatile products. A step outside that list may be faster. A metal complex or silane that any of our cycles doses is taken only in the pose in which it lands, even where a step makes it on the face. Some have a form that is lower by 0.2 to about 2 eV, so such a step can be far too slow.", "rates": "Harmonic transition-state theory, on the adsorbates' own modes less a saddle's lowest, with those under 50 cm⁻¹ raised to that, and ideal gases with their full entropy. There's no tunnelling, and equivalent paths count once. Diffusion and a molecule's landing in its adsorbed state are assumed to have no barrier. An atom joins or leaves a solid, with no barrier, as a bare adatom. On a flat face a lone one usually lies well above the solid, so the last ligand may leave more easily at a real step or island. A metal atom can also do so with one of the face's O, as at a kink, and in a further run with one halogen. Either can give etching, which may or may not be real. Where DFT's layers of a compound film's own elements, or of Al or Zn, gather into islands, atoms also pass straight between those and the solids, which can speed etching as well as growth, though a step's values are a lone adatom's. Other atoms first have to leave theirs.", "simulation": "Our own mean-field rate equations, with 15 sites a nm² and nothing fitted to measurements, ran from the clean face for up to 100 cycles. Residues can go on building up for thousands, so even a growth that isn't marked as still changing may later fall, or stop. By-products never return, one with a metal, Si or B but no C or H leaves no faster than its vapour pressure in that functional allows (where it isn't also a reactant, and the calculated solids and 100 Pa of O2 can make it up; RPBE's is often many powers of ten above the others', and can give false etching), and the face keeps its structure. In a cycle, residues stay on top and block the face, and a solid that their chemical potentials favour is only noted. The precursor was also run by itself, on the steps that all its cycles on this face share, and once more with its metal's carbides, nitrides, oxides and phosphides free to grow and one atomic layer of the film within reach. Any carbon of its own can also become graphite, with no barrier, in a third such run, and in no other. In those three its own O, and its N except on a nitride, are crowded as its other fragments are. No other solid has a surface of its own, so the model can miss the growth of an oxide that ends a real window. The cycles ended sooner only where they repeated exactly, or were very slow to integrate. Any others are marked as still changing if their deposit varied by over 5% plus 0.005 atoms a nm² in the last 30, unless they swing. A swing's mean can depend on the time steps. Bare foreign adatoms that are under 1e-20 a site name no solid, unless the face also holds islands of them, or bare carbon chains.", "crowding": "A fragment's binding weakens as in DFT's layers of it, or of one with the same two or more atoms other than H, and steeply beyond the densest, which a small cell can make too sharp for a large ligand. Any other, and NH3, is raised by the layer's spreading pressure times its van der Waals footprint, and if it's volatile by at most its binding. Any attraction in DFT's layers is left out, unless single atoms gather into islands. A gas with a calculated vapour pressure counts as volatile above 1e-4 Pa, a sharp switch that can itself start or stop the growth. Only this cycle's own layers lend their curves, so another cycle on this face may crowd the same fragment differently. A molecule that may lie on top of the layer takes almost no room, so one that evaporates slowly can pile up past a layer. A metal complex's saddle is raised as its reactants are, and any other by the mean of its two sides. There are no hydrogen bonds between unlike species, so NH3 and H2O are hindered too much. In 5678 of our rev-vdW-DF2 calculations of a fragment or a saddle in a layer of another, made after this rule was chosen, the mean rise was 0.52 eV, and 0.80 eV by this rule, whose mean error was 0.50 eV (77% of the rises' mean size). 40% of those layers were of O, CO, Cl or F, and 75% on pure metals. A full layer can jam, since a step's products need their whole size in it, which can give a false lack of growth. Growth can be very sensitive to those sizes: making one residue 7% smaller cut one cycle's a hundredfold, and giving fragments that differ only in H their own sizes, in place of one, moved some onsets by over 200 K, in several functionals alike. The model also assumes that H crowds only H, that bare metal atoms crowd only each other, that a co-reactant's own O, N, halogen, Si, B, Al or Zn species crowd only each other (but for O beside a halide or oxide precursor), and that all the rest crowd each other. In DFT's layers those groups do crowd each other. The assumption stands in for a real layer's defects and for reactions on top of it, so the groups' amounts can add up to more than a real face holds. One further run has a single group."}, "checks_against_measurements": ["This model missed our pass mark against published processes (70% of each outcome right, and temperatures within 50 K, better than guessing their median and 75% in order). So did an earlier version, whose cases guided its changes. It ran at its own doses, on flat faces, and is fitted to no case, but wasn't built blind to any. Growth counted, self-limited or not, at any temperature that the paper tried, unless one foreign solid stayed favoured. The figures are rev-vdW-DF2's. Its new cases are too few for a pass. Of 6 processes that grew the metal, it grew it in 3, but all of those are just old cases with one more dose. In 6 that grew an oxide or a nitride, it grew no metal, but nothing else either. For 7 precursors, its temperatures of decomposition were a mean 219 K from the published ones (42% of the absolute temperature; +162 K with its sign), or 120 K (23%; +40 K) if their carbon can become graphite, against 85 K for guessing their median. Many of the published ones are only upper bounds, and one is disputed. On the old cases, which are no test of the changes, it grew the metal in 19 of the 24 that did (RPBE in 4, and rev-vdW-DF2 in 2 if every adsorbate crowds every other), and wrongly in 3 of the 11 that didn't. It was off by 78 K (16%; +58 K) in 18 lowest reported temperatures of growth, against 47 K for guessing, and by 267 K (50%; +255 K) in 8 of decomposition, or 126 K (24%; +37 K) with graphite, against 86 K. Temperatures outside 50 to 650 °C count as those ends, and without graphite 9 of the 15 precursors didn't decompose below 650 °C. Most of the processes that grew the metal burn the ligands of Ru, Rh or Ir, and none confirms the model's growth from a chloride, or of a silicide or an aluminide.", "The model also missed our pass mark on published processes for Co, Cu, Ni, Pt, W and four nitrides, with no silicide or aluminide among them. They were listed beforehand, but the model was then changed after runs on closely related cycles, and a few weren't calculated. In rev-vdW-DF2 it grew the metal in 13 of 15 that did (7 if every adsorbate crowds every other, and 4 in RPBE), though two of those were only a Cu precursor's own decomposition. The count stayed at 13 until more of nitrogen's steps were added, which made it 14, but that came after these results had been seen, so the gain is no test. It grew the metal in just 2 of 12 more that had been set aside as poorer tests. It grew a conducting nitride in 2 of 10 that did, and only from 450 °C. Of 28 that gave an oxide, another nitride or nothing, it wrongly grew the conductor in 11 (4 with that crowding), and nothing in 14. With O₂ or O₃ as the only co-reactant, all 12 processes of Co, Cu, Ni and W really gave oxides, but it gave the metal in 7. It was off by a mean 122 K (23% of the absolute temperature; +89 K with its sign) in 11 lowest reported temperatures of growth, most of all on the nitrides, against 79 K for guessing their median. In 11 temperatures of decomposition, many only bounds and none on Cu or Ni, it was off by 264 K (51%; +264 K), or 135 K (26%; +84 K) with graphite, against 66 K. Those figures count as 650 °C the 2 that didn't grow below that, and the 7 that didn't decompose (1 with graphite).", "Against the tabulated enthalpies of 26 whole reactions of 12 precursors (halides, carbonyls and RuO₄), for each molecule of precursor, the mean absolute error was 1.57 eV (47% of the mean size) in rev-vdW-DF2, 1.59 (47%) in r²SCAN+rVV10, 1.94 (57%) in optB88-vdW and 1.76 (52%) in RPBE. Every one was too far uphill in every method, so the methods' spread doesn't show this error. VASP repeated three of them in all but RPBE, and was a further 0.05 to 0.36 eV uphill (2% to 13% of the error). In rev-vdW-DF2, 93 differences between them of over 0.3 eV (5.1 on average) were 15% off, and 95% had the right sign. So rev-vdW-DF2 missed our pass mark (0.5 eV and 15%). For 3 that burn two precursors' ligands, the mean absolute error was 5.53 eV (8.9% of the mean size) in rev-vdW-DF2, 4.46 (7.1%) in r²SCAN+rVV10, 5.67 (9.1%) in optB88-vdW and 4.88 (7.8%) in RPBE. So rev-vdW-DF2 missed our pass mark (the same).", "Against 15 barriers of small molecules on Ru, Rh, Ir and NiAl, derived from measurements (three are those of functionals that match molecular beams, one of them RPBE), the mean absolute error was 0.41 eV (46% of the mean size) in rev-vdW-DF2, 0.50 (55%) in r²SCAN+rVV10, 0.35 (39%) in optB88-vdW and 0.16 (18%) in RPBE. On average rev-vdW-DF2 put the 7 from the gas 0.56 eV (77%) too low, the 5 splittings on the surface 0.29 eV (31%) too low and the 3 recombinations 0.28 eV (22%) too high. In rev-vdW-DF2, 29 differences between them of over 0.2 eV (0.87 on average) were 58% off, and 86% had the right sign. So rev-vdW-DF2 missed our pass mark (0.2 eV and 25%, with differences under 50% off and 85% right in sign). RPBE met it. Trends between faces are barely tested. No measured case had a halogen, a precursor or a large ligand, or was on Mo or a silicide.", "Against 9 binding energies of H, O and small molecules on Ru, Rh and Ir, derived from measurements, the mean absolute error was 0.33 eV (29% of the mean size) in rev-vdW-DF2, 0.49 (43%) in r²SCAN+rVV10, 0.33 (29%) in optB88-vdW and 0.29 (25%) in RPBE. In rev-vdW-DF2, all of them were too strong. RPBE's error is mostly that of NH₃ and two alkanes, which it binds too weakly or not at all. In rev-vdW-DF2, 7 differences between them of over 0.2 eV (0.61 on average) were 25% off, and 100% had the right sign. So rev-vdW-DF2 missed our pass mark (0.2 eV and 25%, with differences under 50% off and 85% right in sign). Trends between faces are barely tested. No measured case had a halogen, a precursor or a large ligand, or was on Mo or a compound."], "this_network": {"fragments": 22, "steps": {"with a saddle": 27, "with an estimated top": 4, "dropped, since a fragment of theirs falls apart by itself": 1}, "layers": 6}, "how_steps_are_given": "Each functional's list is the reaction energy and the barrier (electronic, in eV), and log10 of the rate constant per second at 200, 300 and 400 °C. All are for the bare face, and count from reactants that lie apart, so crowding changes them. A rate is the constant times each reactant's coverage, and a landing's is for one site at its dose's pressure. The bonds and the prefactor are rev-vdW-DF2's, and the prefactor goes with the electronic barrier at 300 °C. The lists of fastest steps rank only scissions, chosen transfers and desorption, and not additions or most other reverse steps, which may be faster.", "cycle": {"simulation": "rev-vdW-DF2's at 450 °C", "outcome": "self-limited growth", "its last cycle's balance for each W atom, to two figures, without traces but with side reactions, which an endless supply of gas can make huge": "150 WCl6(g) + 1500 N2H4(g) → W(s) + 140 WCl5(g) + 6.9 WCl4(g) + 74 Cl2(g) + 2900 H2(g) + 1500 N2(g) + 11 HCl(g) + 0.066 Cl(g)", "doubt": "For its gases to leave at 450 °C, the model's crowding has to weaken their binding: WCl5's by at least 2.9 eV, Cl2's by at least 3.2 eV and WCl4's by at least 2.6 eV. On a real face they may stay, or react in another way.", "route": "One closed route along that cycle's net flows, for one unit of W. Others run beside it, so its net reaction needn't be the balance.", "net": {"reaction": "WCl6(g) + 3/2 N2H4(g) → W(s) + 3/2 N2(g) + 6 HCl(g)", "electronic energy, and free energy at 200, 300 and 400 °C with each gas at 1 bar, in eV": {"rev-vdW-DF2": [0.96, -3.12, -3.82, -4.52], "r²SCAN+rVV10": [1.06, -3.02, -3.72, -4.42], "optB88-vdW": [1.18, -2.9, -3.6, -4.3], "RPBE": [0.15, -3.93, -4.63, -5.33]}, "agreement": "The functionals agree on the sign at 300 °C, where they differ by up to 1.03 eV, or 26% of its mean size.", "by_other_methods": {"about": "Enthalpy at 298 K, partly from measurement. The gases and the solid's free atoms are in each method, in Gaussians, with rev-vdW-DF2's vibrations. The atoms condense by their elements' measured enthalpies of sublimation (CRC Handbook, 2000), and a compound forms from its elements in rev-vdW-DF2. It has no spin–orbit coupling, whose lowering of a heavy atom would put deposition further downhill. No rate or simulation uses it. Against the tabulated enthalpies of 12 reductions of gaseous halides and oxides by H₂, the mean absolute error was 0.46 eV (20% of the mean size) in ωB97M-V, 0.55 (23%) in ωB97M(2) and 0.35 (15%) in CCSD(T). So ωB97M-V missed our pass mark (0.5 eV and 15%). On the 26 reactions by which the slabs' methods were checked, the mean absolute error was 0.72 eV (21% of the mean size) in ωB97M-V, 0.85 (25%) in ωB97M(2) and 0.32 (9.4%) in CCSD(T). On the 3 that burn ligands, the mean absolute error was 1.68 eV (2.7% of the mean size) in ωB97M-V, 1.68 (2.7%) in ωB97M(2) and 0.32 (2.1%) in CCSD(T) (on the 1 that gave a value). No scored case had Rh or Ir.", "enthalpy_at_25_°C_eV": {"CCSD(T)": -1.65, "ωB97M-V": -1.66, "ωB97M(2)": -1.15}}}, "doses": [{"dose": "WCl6", "sum": "WCl6(g) → W(s) + 6 Cl*", "steps": [{"step": "WCl6(g) → WCl6*", "rev-vdW-DF2": [-3.15, 0.0, 3.6, 3.6, 3.5], "r²SCAN+rVV10": [-3.8, 0.0, 3.6, 3.6, 3.5], "optB88-vdW": [-3.18, 0.0, 3.6, 3.6, 3.5], "RPBE": [-1.64, 0.0, 3.6, 3.6, 3.5]}, {"step": "WCl6* → WCl4* + 2 Cl*, with no saddle by assumption", "note": "Many starts of WCl6* fell apart as they relaxed on the learned potential PET-MAD, so the simulation lets it split and rejoin with no saddle, beside any path that has one. DFT didn't test that.", "reaction_energy_eV": {"rev-vdW-DF2": -4.83, "r²SCAN+rVV10": -5.08, "optB88-vdW": -4.57, "RPBE": -3.95}}, {"step": "WCl4* → WCl3* + Cl*", "note": "In DFT further bonds parted beyond its top.", "rev-vdW-DF2": [-0.52, 0.02, 12.6, 12.6, 12.6], "r²SCAN+rVV10": [-0.58, 0.0, 12.8, 12.8, 12.8], "optB88-vdW": [-0.53, 0.03, 12.5, 12.5, 12.6], "RPBE": [-0.84, 0.07, 12.1, 12.2, 12.3], "bonds_at_the_saddle": "W–Cl 2.79 Å", "log10_prefactor": 12.8}, {"step": "WCl3* → WCl2* + Cl*", "rev-vdW-DF2": [-0.89, 0.41, 8.5, 9.3, 9.8], "r²SCAN+rVV10": [-1.0, 0.43, 8.3, 9.1, 9.6], "optB88-vdW": [-0.84, 0.41, 8.5, 9.3, 9.8], "RPBE": [-0.68, 0.56, 6.9, 7.9, 8.6], "bonds_at_the_saddle": "W–Cl 2.46 Å", "log10_prefactor": 12.8}, {"step": "WCl2* → WCl* + Cl*", "rev-vdW-DF2": [0.08, 0.74, 5.3, 6.7, 7.7], "r²SCAN+rVV10": [-0.05, 0.8, 4.7, 6.2, 7.3], "optB88-vdW": [0.09, 0.75, 5.3, 6.7, 7.7], "RPBE": [-0.1, 0.79, 4.8, 6.3, 7.3], "bonds_at_the_saddle": "W–Cl 3.09 Å", "log10_prefactor": 13.2}, {"step": "WCl* → W* + Cl*", "rev-vdW-DF2": [-0.03, 0.47, 7.5, 8.4, 9.0], "r²SCAN+rVV10": [-0.03, 0.55, 6.6, 7.6, 8.3], "optB88-vdW": [0.03, 0.49, 7.3, 8.2, 8.8], "RPBE": [0.32, 0.77, 4.3, 5.7, 6.7], "bonds_at_the_saddle": "W–Cl 2.92 Å", "log10_prefactor": 12.5}, {"step": "W* → W(s)", "reaction_energy_eV": {"rev-vdW-DF2": -1.3, "r²SCAN+rVV10": -1.36, "optB88-vdW": -1.22, "RPBE": -1.2}}]}, {"dose": "N2H4", "sum": "3/2 N2H4(g) + 6 Cl* → 3/2 N2(g) + 6 HCl(g)", "steps": [{"step": "N2H4(g) → N2H4*", "times": "3/2", "rev-vdW-DF2": [-1.85, 0.0, 5.2, 5.1, 5.1], "r²SCAN+rVV10": [-2.04, 0.0, 5.2, 5.1, 5.1], "optB88-vdW": [-1.8, 0.0, 5.2, 5.1, 5.1], "RPBE": [-1.03, 0.0, 5.2, 5.1, 5.1]}, {"step": "N2H4* → NH2NH* + H*", "times": "3/2", "rev-vdW-DF2": [-1.33, 0.58, 8.9, 9.6, 10.2], "r²SCAN+rVV10": [-1.48, 0.61, 8.6, 9.4, 10.0], "optB88-vdW": [-1.3, 0.62, 8.4, 9.3, 9.9], "RPBE": [-1.22, 0.62, 8.4, 9.3, 9.9], "bonds_at_the_saddle": "N–H 1.39 Å", "log10_prefactor": 14.8}, {"step": "NH2NH* → NH2* + NH*", "times": "3/2", "rev-vdW-DF2": [-2.41, 0.39, 10.3, 10.9, 11.3], "r²SCAN+rVV10": [-2.59, 0.45, 9.6, 10.3, 10.8], "optB88-vdW": [-2.43, 0.35, 10.7, 11.2, 11.6], "RPBE": [-2.35, 0.38, 10.3, 10.9, 11.4], "bonds_at_the_saddle": "N–N 1.87 Å", "log10_prefactor": 14.3}, {"step": "NH2* → NH* + H*", "times": "3/2", "rev-vdW-DF2": [-0.98, 0.58, 9.0, 9.8, 10.3], "r²SCAN+rVV10": [-1.17, 9.7, 10.3, 10.8], "optB88-vdW": [-0.92, 0.66, 8.1, 9.0, 9.7], "RPBE": [-0.89, 0.66, 8.2, 9.1, 9.7], "bonds_at_the_saddle": "N–H 1.23 Å", "log10_prefactor": 14.8}, {"step": "NH* → H* + N*", "times": "3", "rev-vdW-DF2": [-0.22, 1.24, 1.7, 3.7, 5.2], "r²SCAN+rVV10": [-0.34, 1.28, 1.3, 3.4, 4.9], "optB88-vdW": [-0.2, 1.29, 1.2, 3.3, 4.8], "RPBE": [-0.24, 1.24, 1.7, 3.7, 5.2], "bonds_at_the_saddle": "N–H 1.36 Å", "log10_prefactor": 14.7}, {"step": "Cl* + H* → HCl*", "times": "6", "rev-vdW-DF2": [2.37, 2.38, -10.8, -6.2, -2.9], "r²SCAN+rVV10": [2.64, 2.66, -13.6, -8.5, -4.9], "optB88-vdW": [2.32, 2.33, -10.2, -5.7, -2.5], "RPBE": [2.18, 2.19, -8.7, -4.5, -1.5], "bonds_at_the_saddle": "Cl–H 1.32 Å", "log10_prefactor": 14.8}, {"step": "HCl* → HCl(g)", "times": "6", "rev-vdW-DF2": [0.34, 0.34, 10.9, 11.4, 11.7], "r²SCAN+rVV10": [0.43, 0.43, 10.0, 10.6, 11.1], "optB88-vdW": [0.35, 0.35, 10.8, 11.3, 11.6], "RPBE": [-0.07, 0.0, 13.0, 13.1, 13.1], "log10_prefactor": 14.4}, {"step": "2 N* → N2*", "times": "3/2", "rev-vdW-DF2": [2.17, 2.52, -13.3, -8.6, -5.3], "r²SCAN+rVV10": [2.31, 2.74, -15.6, -10.6, -7.0], "optB88-vdW": [2.24, 2.54, -13.4, -8.8, -5.5], "RPBE": [2.15, 2.49, -12.9, -8.3, -5.1], "bonds_at_the_saddle": "N–N 1.79 Å", "log10_prefactor": 13.5}, {"step": "N2* → N2(g)", "times": "3/2", "rev-vdW-DF2": [1.7, 1.7, -1.6, 1.5, 3.6], "r²SCAN+rVV10": [2.02, 2.02, -5.1, -1.4, 1.2], "optB88-vdW": [1.55, 1.55, 0.0, 2.8, 4.8], "RPBE": [0.9, 0.9, 6.9, 8.5, 9.7], "log10_prefactor": 16.4}]}]}, "competing_reactions": {"fastest_steps_of_each_reactant_and_ligand": {"WCl6*": [{"step": "WCl6* → WCl4* + 2 Cl*, with no saddle by assumption", "values": "as above"}, {"step": "WCl6* → WCl5* + Cl*", "rev-vdW-DF2": [-3.97, 0.14, 11.3, 11.6, 11.7], "r²SCAN+rVV10": [-4.12, 0.13, 11.4, 11.7, 11.8], "optB88-vdW": [-3.73, 0.11, 11.7, 11.9, 12.0], "RPBE": [-3.22, 0.0, 13.0, 13.1, 13.0], "bonds_at_the_saddle": "W–Cl 3.34 Å", "log10_prefactor": 12.8}, {"step": "WCl6* + H* → WCl5* + HCl*", "note": "Its top isn't a converged saddle, but is held where a learned potential's was. In DFT further bonds parted beyond its top.", "rev-vdW-DF2": [-1.59, 7.3, 8.2, 8.9], "r²SCAN+rVV10": [-1.48, 0.39, 8.5, 9.2, 9.8], "optB88-vdW": [-1.42, 0.52, 7.1, 8.1, 8.8], "RPBE": [-1.04, 0.42, 8.2, 9.0, 9.6], "log10_prefactor": 12.7}, {"step": "WCl6* → WCl6(g)", "rev-vdW-DF2": [3.15, 3.15, -17.0, -11.4, -7.4], "r²SCAN+rVV10": [3.8, 3.8, -24.0, -17.1, -12.3], "optB88-vdW": [3.18, 3.18, -17.4, -11.7, -7.7], "RPBE": [1.64, 1.64, -1.0, 1.9, 3.8], "log10_prefactor": 16.3}], "N2H4*": [{"step": "N2H4* → 2 NH2*", "rev-vdW-DF2": [-2.76, 0.25, 11.4, 11.7, 12.0], "r²SCAN+rVV10": [-2.91, 0.36, 10.2, 10.8, 11.2], "optB88-vdW": [-2.8, 0.21, 11.8, 12.1, 12.3], "RPBE": [-2.68, 0.26, 11.3, 11.7, 12.0], "bonds_at_the_saddle": "N–N 1.78 Å", "log10_prefactor": 13.9}, {"step": "N2H4* → NH2NH* + H*", "values": "as above"}, {"step": "N2H4* → N2H4(g)", "rev-vdW-DF2": [1.85, 1.85, -1.6, 1.6, 3.9], "r²SCAN+rVV10": [2.04, 2.04, -3.6, 0.0, 2.5], "optB88-vdW": [1.8, 1.8, -1.1, 2.0, 4.2], "RPBE": [1.03, 1.03, 7.1, 8.8, 10.0], "log10_prefactor": 17.9}]}, "the_precursor_alone": {"about": "One dose and purge of the precursor on the clean face at 400 °C, in rev-vdW-DF2's simulation.", "gases_given_off_less_taken_up_per_nm2": {"WCl6(g)": -16, "WCl5(g)": 14, "Cl2(g)": 6.8, "WCl4(g)": 0.17}, "left_on_each_nm2": {"Cl*": 10}, "doubt": "For its gases to leave at 400 °C, the model's crowding has to weaken their binding: WCl5's by at least 3.1 eV and Cl2's by at least 3.4 eV. On a real face they may stay, or react in another way.", "one_of_its_routes": "WCl6(g) → WCl5(g) + 1/2 Cl2(g)", "steps": [{"step": "WCl6(g) → WCl6*", "values": "as above"}, {"step": "WCl6* → WCl5* + Cl*", "values": "as above"}, {"step": "WCl5* → WCl5(g)", "rev-vdW-DF2": [5.7, 5.7, -41.7, -31.3, -24.0], "r²SCAN+rVV10": [6.14, 6.14, -46.4, -35.2, -27.3], "optB88-vdW": [5.54, 5.54, -40.0, -29.9, -22.8], "RPBE": [3.6, 3.6, -19.3, -12.8, -8.3], "log10_prefactor": 18.8}, {"step": "2 Cl* → Cl2(g)", "times": "1/2", "note": "No minimum was found for Cl2*, whose pieces stand for it.", "rev-vdW-DF2": [5.7, 5.7, -43.9, -33.5, -26.2], "r²SCAN+rVV10": [6.27, 6.27, -50.1, -38.6, -30.5], "optB88-vdW": [5.64, 5.64, -43.4, -33.0, -25.8], "RPBE": [4.76, 4.76, -34.0, -25.3, -19.2], "log10_prefactor": 16.6}]}, "by_thermodynamics": {"about": "Each reactant's most favourable overall reaction by itself or with the film, whatever its rate, among the calculated solids and this network's gases, by rev-vdW-DF2's free energy at 300 °C.", "WCl6": {"reaction": "W(s) + WCl6(g) → 2 WCl3(s)", "electronic energy, and free energy at 200, 300 and 400 °C with each gas at 1 bar, in eV": {"rev-vdW-DF2": [-1.17, -0.21, -0.03, 0.16], "r²SCAN+rVV10": [-1.44, -0.48, -0.29, -0.11], "optB88-vdW": [-1.47, -0.32, -0.14], "RPBE": [0.65, 1.61, 1.8, 1.98]}}, "N2H4": {"reaction": "4 W(s) + N2H4(g) → 2 W2N(s) + 2 H2(g)", "electronic energy, and free energy at 200, 300 and 400 °C with each gas at 1 bar, in eV": {"rev-vdW-DF2": [-1.82, -2.67, -2.75, -2.83], "r²SCAN+rVV10": [-1.61, -2.46, -2.54, -2.63], "optB88-vdW": [-1.96, -2.81, -2.89, -2.97], "RPBE": [-0.59, -1.44, -1.52, -1.6]}, "agreement": "The functionals agree on the sign at 300 °C, where they differ by up to 1.37 eV, or 56% of its mean size."}}, "decomposition_in_the_gas": {"method": "Single points in Gaussian bases in our DFT code, on PBE0-D3(BJ) structures, for the single steps that a search with the learned potential OrbMol-v2 found likeliest. Saddles have transition-state theory's rates, and bonds that break without one a ceiling, from rejoining at every collision. The rates are for 10 Pa of the vapour in 100 Pa of N2, and are forward ones alone, so less is lost where the products rejoin. Surfaces, chains and routes of several steps aren't counted, and can be far faster. Against 5 measured rates of silanes' and aluminium alkyls' eliminations at high pressure, the rates were off by a mean factor of 18.1 in ωB97M-V, 19.8 in PBE0-D3(BJ) and 86.0 in r²SCAN-D4. As free-energy barriers, in ωB97M-V, 8 differences between them of over 0.2 eV (0.68 on average) were 29% off, and 100% had the right sign. So ωB97M-V missed our pass mark (tenfold, with differences under 50% off and 85% right in sign). No transition metal's rate was checked, nor the slowing at low pressure. These rates aren't in the simulation.", "WCl6": {"fastest_at_400_°C": "WCl6 → WCl5 + Cl", "log10 of a ceiling on the calculated channels' forward rate per second at 200, 300 and 400 °C": {"ωB97M-V": [-2.4, 0.5, 2.3], "PBE0-D3(BJ)": [-5.5, -1.7, 0.7], "r²SCAN-D4": [-8.5, -4.0, -1.0], "ωB97M(2)": [-4.7, -1.1, 1.1], "CCSD(T)": [-3.7, -0.4, 1.6]}}, "N2H4": {"fastest_at_400_°C": "N2H4 → 2 NH2", "doubts": ["The total lacks N2H4 → NHNH + H2, which has no rate but may be faster."], "log10 of a ceiling on the calculated channels' forward rate per second at 200, 300 and 400 °C": {"ωB97M-V": [-16.7, -11.6, -8.0], "PBE0-D3(BJ)": [-16.1, -11.1, -7.6], "r²SCAN-D4": [-13.5, -9.0, -5.9], "ωB97M(2)": [-16.8, -11.7, -8.1], "CCSD(T)": [-15.6, -10.7, -7.3]}}}}, "simulated_growth": {"about": "Simulated every 25 °C. Growth is the metal's atoms a nm² in the last cycle, and counts from 0.15. It's unlimited, as in chemical vapour deposition, if it's over 30 or if a dose of the precursor by itself still deposits over a quarter as much after 200 to 1,900 s of it, on the shared steps, which lack any traps or routes that this cycle's add. That deposit may then still be changing, by tenfold or more. What one reactant deposits otherwise is named at about that share, and etching is a net loss of the metal. Such rates assume an endless supply of gas. Self-limited growth needn't be saturated, since the cycle may clear the residues that stop a reactant by itself. A window is where growth is self-limited, the metal's share of the deposit is within 9 at.% of the film's, the precursor doesn't go on depositing with its residues, and no foreign solid is named. One is named only if it's favoured at the end of every dose (in unlimited growth, of the precursor's), among the elements and the incomplete set of compounds, nearly all binary, that were calculated. The face also has to hold over one atom a nm² of each of its foreign elements, even if only in whole ligands, so a solid may be favoured within a window too. Of several, the one that gains most for each of its atoms is named, though another may be more stable. All four functionals put every checked deposition from a halide, a carbonyl or RuO4 too far uphill, by about half of its enthalpy's mean size, so a lack of growth, or etching, may be false even where they agree.", "doubt": "WCl5 leaves as fast as its vapour pressure in the model allows at 50 °C in optB88-vdW. That rate is an upper bound, and the pressure can be several powers of ten off, so any etching, onset or end of growth there is unsure. Up to 400 °C the film is etched as WCl4 in only some functionals (375 to 400 °C in RPBE), so that may be their error. Near or below the simulated amounts of NH* and N*, DFT's layers rebuild the face or react, so their saturation is unsure, and a real face may go on reacting.", "rev-vdW-DF2": {"outcomes": {"50 to 175 °C": "no growth of W, with solid WCl4 favoured", "200 °C": "no growth of W, with solid WCl3 favoured", "225 to 325 °C": "no growth of W, with solid W2N favoured", "350 to 425 °C": "no growth of W", "450 to 650 °C": "self-limited growth"}, "°C": [100, 150, 200, 250, 300, 350, 400], "W in a cycle": [0, 0, 0, 0, 0, 0, 0.0098], "W from the precursor alone": [0, 0, 0, 0, 0, 0, 0], "at_400_°C_where_the_cycles_give_no_growth": {"left_on_each_nm2": {"Cl*": 9.6, "N*": 8.2}, "most_limiting_step": "Cl* + H* → HCl*, in the dose and purge of N2H4. Its barrier on the bare face is 2.38 eV. Made ten times faster both ways, it raises the growth a few cycles later from 0.0098 to 0.099, the most of 26 tried that pile up no residue. Over the last 20 of 200 more cycles the mean growth is 0.099 with that haste, and 0.0098 without."}}, "r²SCAN+rVV10": {"outcomes": {"50 to 175 °C": "no growth of W, with solid WCl4 favoured", "200 to 225 °C": "no growth of W, with solid WCl3 favoured", "250 °C": "no growth of W, with solid WCl2 favoured", "275 to 350 °C": "no growth of W, with solid W2N favoured", "375 to 475 °C": "no growth of W", "500 to 650 °C": "self-limited growth"}, "°C": [100, 150, 200, 250, 300, 350, 400], "W in a cycle": [0, 0, 0, 0, 0, 0, 0], "W from the precursor alone": [0, 0, 0, 0, 0, 0, 0], "at_400_°C_where_the_cycles_give_no_growth": {"left_on_each_nm2": {"Cl*": 10, "N*": 9.9}, "most_limiting_step": "Cl* + H* → HCl*, in the dose and purge of N2H4. Its barrier on the bare face is 2.66 eV. Made ten times faster both ways, it raises the growth a few cycles later from -0.00014 to 0.0031, the most of 27 tried that pile up no residue. Over the last 20 of 200 more cycles the mean growth is 0.0031 with that haste, and -0.00014 without."}}, "optB88-vdW": {"outcomes": {"50 to 175 °C": "no growth of W, with solid WCl4 favoured", "200 °C": "no growth of W, with solid WCl3 favoured", "225 to 325 °C": "no growth of W, with solid W2N favoured", "350 to 500 °C": "no growth of W", "525 to 600 °C": "self-limited growth", "625 °C": "no growth of W", "650 °C": "etching"}, "°C": [100, 150, 200, 250, 300, 350, 400], "W in a cycle": [0, 0, 0, 0, 0, 0, 0], "W from the precursor alone": [0, 0, 0, 0, 0, 0, 0], "at_400_°C_where_the_cycles_give_no_growth": {"left_on_each_nm2": {"Cl*": 9.5, "N*": 8.2}, "most_limiting_step": "Cl* + H* → HCl*, in the dose and purge of N2H4. Its barrier on the bare face is 2.33 eV. Made ten times faster both ways, it raises the growth a few cycles later from -0.0033 to 0.043, the most of 28 tried that pile up no residue. Over the last 20 of 200 more cycles the mean growth is 0.043 with that haste, and -0.0033 without."}}, "RPBE": {"outcomes": {"50 to 200 °C": "no growth of W, with solid WCl2 favoured", "225 to 350 °C": "no growth of W", "375 to 650 °C": "etching"}, "°C": [100, 150, 200, 250, 300, 350, 400], "W in a cycle": [0, 0, 0, 0, 0, -0.087, -0.27], "W from the precursor alone": [0, 0, 0, 0, 0, -0.012, -0.24], "at_350_°C_where_the_cycles_give_no_growth": {"left_on_each_nm2": {"Cl*": 8.5, "N*": 8.1}}}, "rev-vdW-DF2, if every adsorbate crowds every other": {"50 to 150 °C": "no growth of W, with solid WCl4 favoured", "175 to 275 °C": "no growth of W, with solid WCl3 favoured", "300 to 450 °C": "no growth of W", "475 to 500 °C": "self-limited growth", "525 to 625 °C": "no growth of W", "650 °C": "etching"}, "rev-vdW-DF2, if a metal atom can join or leave the film with one halogen, as at a kink": {"50 to 175 °C": "no growth of W, with solid WCl4 favoured", "200 °C": "no growth of W, with solid WCl3 favoured", "225 to 325 °C": "no growth of W, with solid W2N favoured", "350 to 400 °C": "no growth of W", "425 to 600 °C": "self-limited growth", "625 to 650 °C": "etching"}}, "one_simulated_cycle": {"about": "Cycle 4 of rev-vdW-DF2's simulation at 450 °C, on each nm². Only the largest amounts are given.", "doses": [{"dose": "WCl6", "gases_given_off_less_taken_up": {"WCl6(g)": -25, "WCl5(g)": 23, "Cl2(g)": 12, "WCl4(g)": 1.2, "N2(g)": 0.089, "Cl(g)": 0.011}, "left_after_its_purge": {"Cl*": 10, "N*": 7.3}}, {"dose": "N2H4", "gases_given_off_less_taken_up": {"H2(g)": 490, "N2H4(g)": -250, "N2(g)": 250, "HCl(g)": 1.8}, "left_after_its_purge": {"Cl*": 8.7, "N*": 7.4}}]}, "simulated_window_up_to_400_°C": {"rev-vdW-DF2": "none", "r²SCAN+rVV10": "none", "optB88-vdW": "none", "RPBE": "none", "agreement": "No functional has one.", "rev-vdW-DF2, if every adsorbate crowds every other": "none", "rev-vdW-DF2, if a metal atom can join or leave the film with one halogen, as at a kink": "none", "solids_within_a_cycle": "At 450 °C rev-vdW-DF2 favours solid WCl3 after WCl6, by 0.06 eV an atom; and W2N after N2H4, by 0.03 eV an atom. The model keeps such atoms on top, for another dose to remove, so a real film may be less pure, or that solid."}}